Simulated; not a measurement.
{"formula": "AgIn3P2Te2", "space_group": "P-4m2", "property": "point defect", "of": {"defect": "C on P's site"}, "method": {"name": "DD-RSH-CAM supercell at one k-point, with the atoms held where r²SCAN+rVV10 left them after a search in PBEsol, and corrected for its size", "program": "VASP 6.6.1, with our DFT code for the band gap and the permittivities, and pydefect 0.10.1 for the correction", "known_error": "Four deep acceptors' levels were 0.4 to 1.2 eV deeper than measured."}, "notes": ["Those differ slightly, which adds to the error of any difference between the runs, and can by itself fail a check.", "Only the nearest neighbours are listed, so longer bonds may be left out.", "The remaining notes are on the crystal's structure and ground state.", "The ground state's two gaps alone don't show whether spin–orbit coupling has inverted the bands.", "r²SCAN+rVV10 puts Cu's and Ag's filled d levels too high, so such a compound's gap is typically 0.6 to 1.1 eV too narrow, and can close.", "With spin–orbit coupling a gap in r²SCAN+rVV10 is usually too narrow, unless the bands are inverted, so it needn't be nearer the real one than the gap without."], "caution": "Some of these results are doubtful; see the notes after them.", "structure": {"cell": {"a": 4.301, "c": 12.629}, "sites": [["Ag", "1a", 0, 0, 0], ["In", "1d", 0, 0, 0.5], ["In", "2f", 0.5, 0.5, 0.2755], ["P", "2g", 0, 0.5, 0.3877], ["Te", "2g", 0, 0.5, 0.8642]], "relaxed_in": "r²SCAN+rVV10", "starting_structure": "a calculated one, made by putting other elements into a structure from the Materials Project or the Crystallography Open Database and relaxing it with the learned potential PET-OMat"}, "values": {"host_band_gap_eV": 0.84, "stable_charges": [0, -1], "transition_levels": [{"charges": "0/-1", "above_valence_band_eV": null, "below_conduction_band_eV": null}]}, "ground_state": {"method": "r²SCAN+rVV10", "program": "our DFT code", "energy_above_hull_meV_per_atom": 25, "magnetic_order": "none"}, "notes_on_the_results": {"notes": ["Charges from +1 to −1 were calculated, in a supercell of 48 atoms whose images lie 9.6 Å apart. There, at one mean-value k-point, away from Γ, VASP relaxed ten defect structures with PBEsol, and then, with r²SCAN+rVV10, the best at each charge that the defect held. A relaxation stops, often at its first step in the second functional, once it is predicted to gain under 4 meV more in the first or 8 meV in the second, and that gain is counted. One that runs out of steps may have up to 50 meV left. The size correction (after Kumagai and Oba) uses a static permittivity of 11.1 to 11.6 by axis, from our DFT code's perturbation theory with r²SCAN. That functional gives this crystal a direct gap of only 0.35 eV, so the permittivity is a rough one, from a coarse k-mesh that avoids the points of high symmetry.", "VASP then ran DD-RSH-CAM on two of the defect's structures and on the perfect cell, with the atoms held. Those are the states that were stable in r²SCAN or might become so, and the hybrid hasn't tested any other charge. The valence-band top is the perfect cell's highest level, moved by r²SCAN's step from its k-point to the true top, and the gap of 0.8 eV is DD-RSH-CAM's by our DFT code. These values leave out spin–orbit coupling, which narrows the ground state's gap by 0.12 eV. DD-RSH-CAM's share of exact exchange falls from 100% at short range to 10% at long range, which is the inverse of the crystal's electronic permittivity, and is half way between at 0.4 Å.", "A carrier is widely spread in the hybrid. In so small a cell its exchange with itself and the size correction then make its level too deep, so that isn't settled. In our tests such acceptors came out 0.15 to 0.35 eV deeper than measured.", "As the Fermi level rises through the gap, the defect's charge goes from 0 to −1. (0/−1) isn't settled, and came out 0.22 eV above the valence-band top and 0.62 eV below the conduction-band bottom. No positive state was found to be stable in the gap.", "Counting from the valence-band top, the study from r²SCAN+rVV10's energies, in HSE06's gap of 0.7 eV, has (0/−1) shallow, about 0.049 eV from the valence-band top by a hydrogen-like model.", "At a charge of −1, it has 4 In at 2.23 Å, where P had 4 In at 2.58 Å. At a charge of 0, with one unpaired electron, it has 4 In at 2.23 Å, where P had 4 In at 2.58 Å.", "At a charge of 0 a carrier has a wide orbital, which in so small a cell gains up to 0.16 eV too much by exchange with itself, so it may be bound that much less."]}, "run_times": {"this_property": ["Our DFT code, r²SCAN DFPT permittivity and Born charges with their ground state (8 atoms, 144 k-points, 1,125-point k-mesh for the density and further k-points of its own for the field's response): 57 s on 16 vCPUs (AMD EPYC).", "Our DFT code, RPA@r²SCAN dielectric matrix at one q-point with its ground state (8 atoms, 4 k-points, 975 empty bands, 150 eV screening cutoff): 25 s on 16 vCPUs (Intel Xeon).", "Our DFT code, DD-RSH-CAM single point, 2 runs (8 atoms, 147 k-points): 62 to 99 s each on 16 vCPUs (Intel Xeon).", "Our DFT code, DD-RSH-CAM's screened stand-in single point with band energies (8 atoms, 147 k-points, bands at 4 k-points): 2.5 min on 16 vCPUs (Intel Xeon).", "Our DFT code, r²SCAN single point, 2 runs (8 atoms): 6 s (36 k-points) and 9 s (144 k-points) on 4 vCPUs (AMD EPYC 9R45).", "Our DFT code, r²SCAN single point with band energies, 4 runs (8 atoms): from 10 s (100 k-points, bands at 3 k-points) to 29 s (100 k-points, bands at 78 k-points) on 4 vCPUs (Intel Xeon), summing to 65 s.", "Our DFT code, HSE06 single point with band energies (8 atoms, 147 k-points, bands at 4 k-points): 2.3 min on 16 vCPUs (AMD EPYC).", "Our DFT code, HSE06 single point (8 atoms, 147 k-points): 84 s on 16 vCPUs (Intel Xeon).", "Our DFT code, r²SCAN DFPT permittivity and Born charges with their ground state (8 atoms, 36 k-points): 3.2 min on 4 vCPUs (Intel Xeon 6975P-C).", "Our DFT code, r²SCAN DFPT Γ-point phonons with their ground state (8 atoms, 36 k-points): 26 min on 4 vCPUs (Intel Xeon Platinum 8375C).", "pydefect, finite-size charge corrections, 10 runs: 1 to 2 s each on 4 vCPUs, summing to 19 s.", "Its runs, timed or not, include those on the perfect crystal, and the semilocal search for the defect's structures."]}}